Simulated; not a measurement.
{"material": "amorphous Y₀.₉Al₀.₁O₁.₅ on GaN", "family": "amorphous insulators on GaN and silicon carbide", "design": {"channel": "GaN", "host": "Y", "guest": "Al", "share": 0.1, "nitrogen": 0}, "what": "one periodic stack of amorphous Y₀.₉Al₀.₁O₁.₅ and GaN(0001), with two interfaces", "formula": "Al4Ga120Y38H18N120O72", "method": "Quenched from the melt with the learned potential PET-MAD, and partly relaxed in r²SCAN with the channel's inner planes held. The barriers use this stack's line-up, HSE06 edges for the channel, and dielectric-dependent PBE0 edges for the vibrating glass. The channel is two mirrored halves, whose backs are capped with hydrogen and face each other across a gap.", "check_against_measurements": {"summary": "Barriers for holes were compared with 18 photoemission values from three groups, mostly of simple oxides on GaN. A change of insulator within one group's values was 0.63 eV off, against 1.03 eV for predicting no change, but among the metal oxides alone it was hardly better than predicting no change. Barriers for electrons failed the same check (1.6 eV off, no better than no change), and oxynitrides, the interface's own dipole and the other properties are unchecked.", "properties": {"barrier for holes": {"bar": "missed, with an error in a change of 0.63 eV, where 0.5 was allowed and predicting no change gives 1.03", "least_change_taken_as_resolved": "0.65 eV"}}, "failed": {"barrier for electrons": "an error in a change of 1.63 eV, against a bar of 0.50 and 1.60 for predicting no change"}}, "known_limit": "Against 12 measured cases on GaN and SiC, ten of this method's conduction edges were within about 0.8 eV, as often high as low. MgO's was about 3 eV too low, and that of an oxide of Al and Ti 1.5 eV too high. So a change in the barrier for electrons between insulators was no better than predicting none.", "caveats": ["By our own rule, a cell is partly crystallised if its cations' strongest Bragg peak is over half a perfect crystal's. Glassy ones have 0.15 to 0.4 of it, and some lie between.", "The hybrid's gaps of these glasses can miss those of real films by about 2 eV either way. Silica's is 9.9 eV against a measured 8.9 (Afanas'ev and Stesmans, 2000), and MgO's barriers on GaN are 2.3 eV for holes and 0.1 for electrons, against a measured 1.2 and 2.8 (Supardan and colleagues, 2019)."], "quench_ps": 13.8, "partly_crystallised": false, "strongest_bragg_peak_of_the_cations": 0.291, "barriers_ev": {"electrons": 1.301, "holes": 1.389}, "r2scan_gap_at_one_k_point_ev": 2.254, "largest_force_left_ev_angstrom": 0.114, "structure_from_learned_potential": {"lattice_angstrom": [[9.567, 5.524, 0.0], [-9.567, 5.524, 0.0], [0.0, 0.0, 48.002]], "sites_fractional": [["Ga", 0.0079, 0.5057, 0.5854], ["Ga", 0.1665, 0.8417, 0.585], ["Ga", 0.9985, 0.9993, 0.5839], ["Ga", 0.1705, 0.3363, 0.5757], ["Ga", 0.3322, 0.6734, 0.5846], ["Ga", 0.3436, 0.1747, 0.5848], ["Ga", 0.4999, 0.5045, 0.5842], ["Ga", 0.663, 0.8333, 0.5858], ["Ga", 0.5017, 0.0031, 0.5864], ["Ga", 0.6742, 0.3396, 0.5859], ["Ga", 0.8336, 0.6664, 0.5846], ["Ga", 0.8429, 0.1694, 0.5857], ["N", 0.1677, 0.6743, 0.571], ["N", 0.3378, 0.0064, 0.5714], ["N", 0.1704, 0.1677, 0.5712], ["N", 0.3343, 0.5066, 0.5701], ["N", 0.5008, 0.8375, 0.5713], ["N", 0.508, 0.3405, 0.5713], ["N", 0.6671, 0.6688, 0.5712], ["N", 0.832, 0.0001, 0.5715], ["N", 0.6727, 0.1705, 0.5731], ["N", 0.8389, 0.5016, 0.5716], ["N", 0.9985, 0.8342, 0.5705], ["N", 0.0033, 0.3369, 0.5703], ["Ga", 0.1667, 0.6679, 0.5307], ["Ga", 0.3342, 0.0002, 0.5309], ["Ga", 0.1671, 0.1642, 0.5296], ["Ga", 0.3359, 0.5034, 0.5292], ["Ga", 0.5007, 0.8346, 0.5309], ["Ga", 0.5017, 0.3343, 0.5307], ["Ga", 0.6675, 0.6677, 0.5307], ["Ga", 0.8324, 0.9995, 0.5308], ["Ga", 0.6669, 0.1669, 0.5316], ["Ga", 0.8338, 0.5001, 0.5309], ["Ga", 0.9998, 0.8326, 0.5304], ["Ga", 0.9978, 0.3337, 0.5294], ["N", 0.0, 0.5, 0.5171], ["N", 0.1667, 0.8333, 0.5171], ["N", 0.0, 0.0, 0.5171], ["N", 0.1667, 0.3333, 0.5171], ["N", 0.3333, 0.6667, 0.5171], ["N", 0.3333, 0.1667, 0.5171], ["N", 0.5, 0.5, 0.5171], ["N", 0.6667, 0.8333, 0.5171], ["N", 0.5, 0.0, 0.5171], ["N", 0.6667, 0.3333, 0.5171], ["N", 0.8333, 0.6667, 0.5171], ["N", 0.8333, 0.1667, 0.5171], ["Ga", 0.0, 0.5, 0.4763], ["Ga", 0.1667, 0.8333, 0.4763], ["Ga", 0.0, 0.0, 0.4763], ["Ga", 0.1667, 0.3333, 0.4763], ["Ga", 0.3333, 0.6667, 0.4763], ["Ga", 0.3333, 0.1667, 0.4763], ["Ga", 0.5, 0.5, 0.4763], ["Ga", 0.6667, 0.8333, 0.4763], ["Ga", 0.5, 0.0, 0.4763], ["Ga", 0.6667, 0.3333, 0.4763], ["Ga", 0.8333, 0.6667, 0.4763], ["Ga", 0.8333, 0.1667, 0.4763], ["N", 0.1667, 0.6667, 0.463], ["N", 0.3333, 1.0, 0.463], ["N", 0.1667, 0.1667, 0.463], ["N", 0.3333, 0.5, 0.463], ["N", 0.5, 0.8333, 0.463], ["N", 0.5, 0.3333, 0.463], ["N", 0.6667, 0.6667, 0.463], ["N", 0.8333, 1.0, 0.463], ["N", 0.6667, 0.1667, 0.463], ["N", 0.8333, 0.5, 0.463], ["N", 0.0, 0.8333, 0.463], ["N", 1.0, 0.3333, 0.463], ["Ga", 0.1667, 0.6667, 0.4222], ["Ga", 0.3333, 1.0, 0.4222], ["Ga", 0.1667, 0.1667, 0.4222], ["Ga", 0.3333, 0.5, 0.4222], ["Ga", 0.5, 0.8333, 0.4222], ["Ga", 0.5, 0.3333, 0.4222], ["Ga", 0.6667, 0.6667, 0.4222], ["Ga", 0.8333, 1.0, 0.4222], ["Ga", 0.6667, 0.1667, 0.4222], ["Ga", 0.8333, 0.5, 0.4222], ["Ga", 0.0, 0.8333, 0.4222], ["Ga", 1.0, 0.3333, 0.4222], ["N", 0.0, 0.5, 0.4089], ["N", 0.1667, 0.8333, 0.4089], ["N", 0.0, 0.0, 0.4089], ["N", 0.1667, 0.3333, 0.4089], ["N", 0.3333, 0.6667, 0.4089], ["N", 0.3333, 0.1667, 0.4089], ["N", 0.5, 0.5, 0.4089], ["N", 0.6667, 0.8333, 0.4089], ["N", 0.5, 0.0, 0.4089], ["N", 0.6667, 0.3333, 0.4089], ["N", 0.8333, 0.6667, 0.4089], ["N", 0.8333, 0.1667, 0.4089], ["Ga", 0.0, 0.5, 0.3681], ["Ga", 0.1667, 0.8333, 0.3681], ["Ga", 0.0, 0.0, 0.3681], ["Ga", 0.1667, 0.3333, 0.3681], ["Ga", 0.3333, 0.6667, 0.3681], ["Ga", 0.3333, 0.1667, 0.3681], ["Ga", 0.5, 0.5, 0.3681], ["Ga", 0.6667, 0.8333, 0.3681], ["Ga", 0.5, 0.0, 0.3681], ["Ga", 0.6667, 0.3333, 0.3681], ["Ga", 0.8333, 0.6667, 0.3681], ["Ga", 0.8333, 0.1667, 0.3681], ["N", 0.1667, 0.6667, 0.3548], ["N", 0.3333, 1.0, 0.3548], ["N", 0.1667, 0.1667, 0.3548], ["N", 0.3333, 0.5, 0.3548], ["N", 0.5, 0.8333, 0.3548], ["N", 0.5, 0.3333, 0.3548], ["N", 0.6667, 0.6667, 0.3548], ["N", 0.8333, 1.0, 0.3548], ["N", 0.6667, 0.1667, 0.3548], ["N", 0.8333, 0.5, 0.3548], ["N", 0.0, 0.8333, 0.3548], ["N", 1.0, 0.3333, 0.3548], ["H", 0.3333, 1.0, 0.3335], ["H", 0.1667, 0.1667, 0.3335], ["H", 0.3333, 0.5, 0.3335], ["H", 0.5, 0.8333, 0.3335], ["H", 0.6667, 0.6667, 0.3335], ["H", 0.6667, 0.1667, 0.3335], ["H", 0.8333, 0.5, 0.3335], ["H", 0.0, 0.8333, 0.3335], ["H", 1.0, 0.3333, 0.3335], ["Ga", 0.9951, 0.4877, 0.9981], ["Ga", 0.1646, 0.8302, 0.0081], ["Ga", 0.0087, 0.999, 0.9958], ["Ga", 0.1618, 0.3291, 0.9975], ["Ga", 0.3395, 0.6683, 0.0003], ["Ga", 0.3375, 0.1761, 0.9999], ["Ga", 0.4996, 0.4986, 1.0], ["Ga", 0.6712, 0.8299, 0.001], ["Ga", 0.4966, 0.0002, 0.9987], ["Ga", 0.6702, 0.3353, 0.9967], ["Ga", 0.8357, 0.6621, 0.0004], ["Ga", 0.8282, 0.1559, 0.9993], ["N", 0.1648, 0.6608, 0.012], ["N", 0.3311, 0.0014, 0.0133], ["N", 0.1663, 0.1669, 0.0121], ["N", 0.3287, 0.4958, 0.013], ["N", 0.5046, 0.8372, 0.0135], ["N", 0.5052, 0.335, 0.0137], ["N", 0.6683, 0.6621, 0.0137], ["N", 0.8404, 0.9958, 0.0128], ["N", 0.6639, 0.1648, 0.012], ["N", 0.8368, 0.4967, 0.0132], ["N", 0.9997, 0.8331, 0.0144], ["N", 0.9968, 0.3265, 0.013], ["Ga", 0.1659, 0.6631, 0.0544], ["Ga", 0.3355, 0.0026, 0.0547], ["Ga", 0.1658, 0.1666, 0.0531], ["Ga", 0.3323, 0.4982, 0.0536], ["Ga", 0.5012, 0.8346, 0.0539], ["Ga", 0.5018, 0.3342, 0.0537], ["Ga", 0.6665, 0.6657, 0.0541], ["Ga", 0.8351, 1.0, 0.0534], ["Ga", 0.6668, 0.1674, 0.053], ["Ga", 0.8334, 0.4987, 0.0535], ["Ga", 0.9977, 0.8341, 0.0549], ["Ga", 0.9999, 0.3321, 0.0535], ["N", 0.0, 0.5, 0.0674], ["N", 0.1667, 0.8333, 0.0674], ["N", 0.0, 0.0, 0.0674], ["N", 0.1667, 0.3333, 0.0674], ["N", 0.3333, 0.6667, 0.0674], ["N", 0.3333, 0.1667, 0.0674], ["N", 0.5, 0.5, 0.0674], ["N", 0.6667, 0.8333, 0.0674], ["N", 0.5, 0.0, 0.0674], ["N", 0.6667, 0.3333, 0.0674], ["N", 0.8333, 0.6667, 0.0674], ["N", 0.8333, 0.1667, 0.0674], ["Ga", 0.0, 0.5, 0.1082], ["Ga", 0.1667, 0.8333, 0.1082], ["Ga", 0.0, 0.0, 0.1082], ["Ga", 0.1667, 0.3333, 0.1082], ["Ga", 0.3333, 0.6667, 0.1082], ["Ga", 0.3333, 0.1667, 0.1082], ["Ga", 0.5, 0.5, 0.1082], ["Ga", 0.6667, 0.8333, 0.1082], ["Ga", 0.5, 0.0, 0.1082], ["Ga", 0.6667, 0.3333, 0.1082], ["Ga", 0.8333, 0.6667, 0.1082], ["Ga", 0.8333, 0.1667, 0.1082], ["N", 0.1667, 0.6667, 0.1215], ["N", 0.3333, 1.0, 0.1215], ["N", 0.1667, 0.1667, 0.1215], ["N", 0.3333, 0.5, 0.1215], ["N", 0.5, 0.8333, 0.1215], ["N", 0.5, 0.3333, 0.1215], ["N", 0.6667, 0.6667, 0.1215], ["N", 0.8333, 1.0, 0.1215], ["N", 0.6667, 0.1667, 0.1215], ["N", 0.8333, 0.5, 0.1215], ["N", 0.0, 0.8333, 0.1215], ["N", 1.0, 0.3333, 0.1215], ["Ga", 0.1667, 0.6667, 0.1623], ["Ga", 0.3333, 1.0, 0.1623], ["Ga", 0.1667, 0.1667, 0.1623], ["Ga", 0.3333, 0.5, 0.1623], ["Ga", 0.5, 0.8333, 0.1623], ["Ga", 0.5, 0.3333, 0.1623], ["Ga", 0.6667, 0.6667, 0.1623], ["Ga", 0.8333, 1.0, 0.1623], ["Ga", 0.6667, 0.1667, 0.1623], ["Ga", 0.8333, 0.5, 0.1623], ["Ga", 0.0, 0.8333, 0.1623], ["Ga", 1.0, 0.3333, 0.1623], ["N", 0.0, 0.5, 0.1757], ["N", 0.1667, 0.8333, 0.1757], ["N", 0.0, 0.0, 0.1757], ["N", 0.1667, 0.3333, 0.1757], ["N", 0.3333, 0.6667, 0.1757], ["N", 0.3333, 0.1667, 0.1757], ["N", 0.5, 0.5, 0.1757], ["N", 0.6667, 0.8333, 0.1757], ["N", 0.5, 0.0, 0.1757], ["N", 0.6667, 0.3333, 0.1757], ["N", 0.8333, 0.6667, 0.1757], ["N", 0.8333, 0.1667, 0.1757], ["Ga", 0.0, 0.5, 0.2164], ["Ga", 0.1667, 0.8333, 0.2164], ["Ga", 0.0, 0.0, 0.2164], ["Ga", 0.1667, 0.3333, 0.2164], ["Ga", 0.3333, 0.6667, 0.2164], ["Ga", 0.3333, 0.1667, 0.2164], ["Ga", 0.5, 0.5, 0.2164], ["Ga", 0.6667, 0.8333, 0.2164], ["Ga", 0.5, 0.0, 0.2164], ["Ga", 0.6667, 0.3333, 0.2164], ["Ga", 0.8333, 0.6667, 0.2164], ["Ga", 0.8333, 0.1667, 0.2164], ["N", 0.1667, 0.6667, 0.2298], ["N", 0.3333, 1.0, 0.2298], ["N", 0.1667, 0.1667, 0.2298], ["N", 0.3333, 0.5, 0.2298], ["N", 0.5, 0.8333, 0.2298], ["N", 0.5, 0.3333, 0.2298], ["N", 0.6667, 0.6667, 0.2298], ["N", 0.8333, 1.0, 0.2298], ["N", 0.6667, 0.1667, 0.2298], ["N", 0.8333, 0.5, 0.2298], ["N", 0.0, 0.8333, 0.2298], ["N", 1.0, 0.3333, 0.2298], ["H", 0.3333, 1.0, 0.251], ["H", 0.1667, 0.1667, 0.251], ["H", 0.3333, 0.5, 0.251], ["H", 0.5, 0.8333, 0.251], ["H", 0.6667, 0.6667, 0.251], ["H", 0.6667, 0.1667, 0.251], ["H", 0.8333, 0.5, 0.251], ["H", 0.0, 0.8333, 0.251], ["H", 1.0, 0.3333, 0.251], ["O", 0.8021, 0.9159, 0.6861], ["Y", 0.5353, 0.859, 0.9399], ["Y", 0.5236, 0.1394, 0.8703], ["O", 0.5058, 0.0097, 0.625], ["Y", 0.9755, 0.6129, 0.9334], ["O", 0.7561, 0.344, 0.8687], ["O", 0.3634, 0.6838, 0.9629], ["Y", 0.1832, 0.9568, 0.8359], ["O", 0.3311, 0.6842, 0.6225], ["O", 0.2187, 0.8206, 0.7251], ["O", 0.6571, 0.5944, 0.8545], ["O", 0.5775, 0.5267, 0.7338], ["Al", 0.5487, 0.1228, 0.7639], ["O", 0.4377, 0.1477, 0.9097], ["Y", 0.5325, 0.6645, 0.88], ["O", 0.8941, 0.138, 0.7956], ["O", 0.1724, 0.7939, 0.92], ["Y", 0.7348, 0.4975, 0.7613], ["Y", 0.1444, 0.8867, 0.7622], ["O", 0.4635, 0.4956, 0.6215], ["O", 0.2008, 0.2425, 0.7364], ["O", 0.829, 0.1418, 0.9616], ["Y", 0.3166, 0.2471, 0.7751], ["Y", 0.8005, 0.2609, 0.8185], ["O", 0.3308, 0.5498, 0.7391], ["O", 0.3424, 0.9304, 0.8594], ["Y", 0.3128, 0.8386, 0.6476], ["Y", 0.6329, 0.935, 0.7056], ["O", 0.0326, 0.5016, 0.6229], ["O", 0.8874, 0.3572, 0.67], ["O", 0.6037, 0.091, 0.7959], ["Y", 0.509, 0.6315, 0.765], ["O", 0.4417, 0.7993, 0.6823], ["O", 0.2751, 0.4918, 0.6771], ["O", 0.99, 0.4186, 0.7945], ["O", 0.8794, 0.1905, 0.6236], ["Y", 0.4603, 0.8763, 0.8238], ["O", 0.424, 0.2619, 0.686], ["O", 0.6836, 0.3462, 0.6258], ["O", 0.2458, 0.9645, 0.6786], ["O", 0.1721, 0.8731, 0.6226], ["Al", 0.9637, 0.287, 0.9459], ["O", 0.0427, 0.7287, 0.8465], ["O", 0.4544, 0.98, 0.9608], ["O", 0.3516, 0.1921, 0.9621], ["O", 0.8481, 0.6718, 0.9075], ["O", 0.1267, 0.684, 0.6761], ["Y", 0.0644, 0.1869, 0.8227], ["Y", 0.2401, 0.7239, 0.8816], ["O", 0.0424, 0.4482, 0.7267], ["Y", 0.1858, 0.0705, 0.6473], ["O", 0.2324, 0.8336, 0.8014], ["Y", 0.0647, 0.3346, 0.7613], ["Y", 0.7178, 0.9856, 0.7704], ["Y", 0.8323, 0.8336, 0.6453], ["O", 0.4514, 0.4775, 0.9056], ["O", 0.4252, 0.2037, 0.8384], ["Y", 0.0641, 0.352, 0.6519], ["Y", 0.9289, 0.5732, 0.6521], ["O", 0.4781, 0.4906, 0.9624], ["Y", 0.5719, 0.4193, 0.8276], ["Al", 0.0993, 0.8174, 0.697], ["O", 0.5248, 0.4492, 0.7861], ["Y", 0.8254, 0.3314, 0.7145], ["O", 0.683, 0.2871, 0.7527], ["Y", 0.0035, 0.0771, 0.7104], ["Y", 0.2313, 0.6302, 0.7101], ["O", 0.6789, 0.8212, 0.9629], ["Y", 0.3711, 0.4112, 0.7084], ["Y", 0.3253, 0.5068, 0.9377], ["O", 0.0171, 0.5314, 0.8898], ["O", 0.94, 0.7604, 0.6756], ["Y", 0.5179, 0.3514, 0.9355], ["O", 0.9988, 0.9981, 0.6219], ["O", 0.8721, 0.1437, 0.7333], ["O", 0.1361, 0.3268, 0.958], ["O", 0.5558, 0.0003, 0.7415], ["O", 0.6836, 0.3668, 0.9594], ["O", 0.605, 0.5883, 0.6737], ["Y", 0.8471, 0.5928, 0.8679], ["O", 0.8163, 0.5274, 0.717], ["O", 0.7761, 0.4581, 0.8136], ["Y", 0.4687, 0.6536, 0.6505], ["O", 0.0088, 0.027, 0.8547], ["O", 0.3907, 0.7003, 0.8517], ["O", 0.1562, 0.056, 0.7969], ["O", 0.3923, 0.7034, 0.9089], ["Y", 0.8373, 0.0491, 0.8758], ["Y", 0.6995, 0.174, 0.645], ["O", 0.6782, 0.8131, 0.7395], ["O", 0.9223, 0.2493, 0.9087], ["O", 0.6506, 0.8145, 0.6241], ["O", 0.6238, 0.1262, 0.6888], ["O", 0.9486, 0.6897, 0.7724], ["O", 0.3854, 0.1061, 0.7542], ["O", 0.0977, 0.1836, 0.6715], ["O", 0.3589, 0.2054, 0.6228], ["O", 0.2133, 0.343, 0.7943], ["O", 0.9527, 0.2705, 0.8523], ["Al", 0.9176, 0.3537, 0.8811], ["O", 0.9889, 0.4543, 0.959], ["Y", 0.4173, 0.0787, 0.7078], ["Y", 0.5297, 0.3834, 0.6477], ["Y", 0.8432, 0.8269, 0.9374], ["O", 0.0384, 0.9766, 0.9583], ["O", 0.8295, 0.6551, 0.6228], ["O", 0.7066, 0.8683, 0.903], ["Y", 0.0246, 0.6206, 0.8058], ["Y", 0.2877, 0.0028, 0.9394], ["O", 0.0297, 0.8995, 0.7226], ["Y", 0.7599, 0.6941, 0.7085], ["O", 0.8759, 0.682, 0.9634], ["O", 0.5622, 0.8058, 0.794], ["O", 0.6565, 0.044, 0.8527]]}, "structure_after_r2scan": {"lattice_angstrom": [[9.567, 5.524, 0.0], [-9.567, 5.524, 0.0], [0.0, 0.0, 48.002]], "sites_fractional": [["Ga", 0.0062, 0.5041, 0.5856], ["Ga", 0.1647, 0.8407, 0.5854], ["Ga", 0.998, 0.9987, 0.5843], ["Ga", 0.1694, 0.3355, 0.5761], ["Ga", 0.331, 0.6724, 0.5849], ["Ga", 0.3403, 0.1729, 0.5849], ["Ga", 0.4987, 0.5037, 0.5844], ["Ga", 0.6616, 0.8318, 0.5863], ["Ga", 0.4985, 0.001, 0.5866], ["Ga", 0.6718, 0.3385, 0.5861], ["Ga", 0.8318, 0.6657, 0.5849], ["Ga", 0.8403, 0.1679, 0.5861], ["N", 0.1663, 0.6732, 0.5713], ["N", 0.3359, 0.0053, 0.5715], ["N", 0.1688, 0.1669, 0.5711], ["N", 0.3334, 0.506, 0.5704], ["N", 0.4998, 0.8366, 0.5716], ["N", 0.5058, 0.3392, 0.5715], ["N", 0.6658, 0.6681, 0.5713], ["N", 0.831, 0.9991, 0.5718], ["N", 0.6704, 0.1693, 0.5734], ["N", 0.8372, 0.5008, 0.5718], ["N", 0.9972, 0.8334, 0.5707], ["N", 0.0016, 0.3353, 0.5706], ["Ga", 0.1665, 0.668, 0.5309], ["Ga", 0.334, 0.0001, 0.531], ["Ga", 0.1669, 0.1642, 0.5297], ["Ga", 0.3357, 0.5033, 0.5294], ["Ga", 0.5007, 0.8345, 0.5311], ["Ga", 0.5015, 0.3342, 0.5308], ["Ga", 0.6673, 0.6677, 0.5309], ["Ga", 0.8321, 0.9993, 0.5311], ["Ga", 0.6665, 0.1667, 0.5317], ["Ga", 0.8336, 0.5001, 0.531], ["Ga", 0.9996, 0.8325, 0.5306], ["Ga", 0.9976, 0.3336, 0.5297], ["N", 0.0, 0.5, 0.5171], ["N", 0.1667, 0.8333, 0.5171], ["N", 0.0, 0.0, 0.5171], ["N", 0.1667, 0.3333, 0.5171], ["N", 0.3333, 0.6667, 0.5171], ["N", 0.3333, 0.1667, 0.5171], ["N", 0.5, 0.5, 0.5171], ["N", 0.6667, 0.8333, 0.5171], ["N", 0.5, 0.0, 0.5171], ["N", 0.6667, 0.3333, 0.5171], ["N", 0.8333, 0.6667, 0.5171], ["N", 0.8333, 0.1667, 0.5171], ["Ga", 0.0, 0.5, 0.4763], ["Ga", 0.1667, 0.8333, 0.4763], ["Ga", 0.0, 0.0, 0.4763], ["Ga", 0.1667, 0.3333, 0.4763], ["Ga", 0.3333, 0.6667, 0.4763], ["Ga", 0.3333, 0.1667, 0.4763], ["Ga", 0.5, 0.5, 0.4763], ["Ga", 0.6667, 0.8333, 0.4763], ["Ga", 0.5, 0.0, 0.4763], ["Ga", 0.6667, 0.3333, 0.4763], ["Ga", 0.8333, 0.6667, 0.4763], ["Ga", 0.8333, 0.1667, 0.4763], ["N", 0.1667, 0.6667, 0.463], ["N", 0.3333, 1.0, 0.463], ["N", 0.1667, 0.1667, 0.463], ["N", 0.3333, 0.5, 0.463], ["N", 0.5, 0.8333, 0.463], ["N", 0.5, 0.3333, 0.463], ["N", 0.6667, 0.6667, 0.463], ["N", 0.8333, 1.0, 0.463], ["N", 0.6667, 0.1667, 0.463], ["N", 0.8333, 0.5, 0.463], ["N", 0.0, 0.8333, 0.463], ["N", 1.0, 0.3333, 0.463], ["Ga", 0.1667, 0.6667, 0.4222], ["Ga", 0.3333, 1.0, 0.4222], ["Ga", 0.1667, 0.1667, 0.4222], ["Ga", 0.3333, 0.5, 0.4222], ["Ga", 0.5, 0.8333, 0.4222], ["Ga", 0.5, 0.3333, 0.4222], ["Ga", 0.6667, 0.6667, 0.4222], ["Ga", 0.8333, 1.0, 0.4222], ["Ga", 0.6667, 0.1667, 0.4222], ["Ga", 0.8333, 0.5, 0.4222], ["Ga", 0.0, 0.8333, 0.4222], ["Ga", 1.0, 0.3333, 0.4222], ["N", 0.0, 0.5, 0.4089], ["N", 0.1667, 0.8333, 0.4089], ["N", 0.0, 0.0, 0.4089], ["N", 0.1667, 0.3333, 0.4089], ["N", 0.3333, 0.6667, 0.4089], ["N", 0.3333, 0.1667, 0.4089], ["N", 0.5, 0.5, 0.4089], ["N", 0.6667, 0.8333, 0.4089], ["N", 0.5, 0.0, 0.4089], ["N", 0.6667, 0.3333, 0.4089], ["N", 0.8333, 0.6667, 0.4089], ["N", 0.8333, 0.1667, 0.4089], ["Ga", 0.0, 0.5, 0.3681], ["Ga", 0.1667, 0.8333, 0.3681], ["Ga", 0.0, 0.0, 0.3681], ["Ga", 0.1667, 0.3333, 0.3681], ["Ga", 0.3333, 0.6667, 0.3681], ["Ga", 0.3333, 0.1667, 0.3681], ["Ga", 0.5, 0.5, 0.3681], ["Ga", 0.6667, 0.8333, 0.3681], ["Ga", 0.5, 0.0, 0.3681], ["Ga", 0.6667, 0.3333, 0.3681], ["Ga", 0.8333, 0.6667, 0.3681], ["Ga", 0.8333, 0.1667, 0.3681], ["N", 0.1667, 0.6667, 0.3548], ["N", 0.3333, 1.0, 0.3548], ["N", 0.1667, 0.1667, 0.3548], ["N", 0.3333, 0.5, 0.3548], ["N", 0.5, 0.8333, 0.3548], ["N", 0.5, 0.3333, 0.3548], ["N", 0.6667, 0.6667, 0.3548], ["N", 0.8333, 1.0, 0.3548], ["N", 0.6667, 0.1667, 0.3548], ["N", 0.8333, 0.5, 0.3548], ["N", 0.0, 0.8333, 0.3548], ["N", 1.0, 0.3333, 0.3548], ["H", 0.3333, 1.0, 0.3335], ["H", 0.1667, 0.1667, 0.3335], ["H", 0.3333, 0.5, 0.3335], ["H", 0.5, 0.8333, 0.3335], ["H", 0.6667, 0.6667, 0.3335], ["H", 0.6667, 0.1667, 0.3335], ["H", 0.8333, 0.5, 0.3335], ["H", 0.0, 0.8333, 0.3335], ["H", 1.0, 0.3333, 0.3335], ["Ga", 0.9934, 0.4871, 0.9984], ["Ga", 0.1626, 0.8291, 0.0081], ["Ga", 0.0062, 0.9976, 0.9962], ["Ga", 0.1576, 0.3268, 0.9978], ["Ga", 0.3364, 0.6661, 0.0008], ["Ga", 0.3352, 0.1744, 0.0001], ["Ga", 0.4963, 0.4969, 0.9997], ["Ga", 0.6679, 0.8296, 0.0009], ["Ga", 0.4925, 0.9985, 0.9986], ["Ga", 0.6682, 0.3352, 0.9964], ["Ga", 0.8326, 0.6619, 0.0008], ["Ga", 0.8253, 0.1549, 0.9995], ["N", 0.1626, 0.6599, 0.0122], ["N", 0.3289, 0.0007, 0.0136], ["N", 0.1641, 0.1658, 0.0122], ["N", 0.3259, 0.4935, 0.0131], ["N", 0.5016, 0.8362, 0.0134], ["N", 0.5037, 0.3345, 0.0135], ["N", 0.6648, 0.6614, 0.0135], ["N", 0.8379, 0.9948, 0.0128], ["N", 0.6609, 0.164, 0.0118], ["N", 0.8348, 0.4963, 0.0131], ["N", 0.9977, 0.8321, 0.0145], ["N", 0.9941, 0.3255, 0.0132], ["Ga", 0.1656, 0.663, 0.0544], ["Ga", 0.3352, 0.0026, 0.0547], ["Ga", 0.1655, 0.1666, 0.0531], ["Ga", 0.332, 0.4977, 0.0536], ["Ga", 0.5011, 0.8347, 0.0539], ["Ga", 0.5018, 0.3342, 0.0536], ["Ga", 0.6659, 0.6655, 0.0539], ["Ga", 0.8348, 0.9997, 0.0533], ["Ga", 0.6661, 0.1673, 0.0528], ["Ga", 0.833, 0.4985, 0.0535], ["Ga", 0.9974, 0.834, 0.0549], ["Ga", 0.9995, 0.332, 0.0536], ["N", 0.0, 0.5, 0.0674], ["N", 0.1667, 0.8333, 0.0674], ["N", 0.0, 0.0, 0.0674], ["N", 0.1667, 0.3333, 0.0674], ["N", 0.3333, 0.6667, 0.0674], ["N", 0.3333, 0.1667, 0.0674], ["N", 0.5, 0.5, 0.0674], ["N", 0.6667, 0.8333, 0.0674], ["N", 0.5, 0.0, 0.0674], ["N", 0.6667, 0.3333, 0.0674], ["N", 0.8333, 0.6667, 0.0674], ["N", 0.8333, 0.1667, 0.0674], ["Ga", 0.0, 0.5, 0.1082], ["Ga", 0.1667, 0.8333, 0.1082], ["Ga", 0.0, 0.0, 0.1082], ["Ga", 0.1667, 0.3333, 0.1082], ["Ga", 0.3333, 0.6667, 0.1082], ["Ga", 0.3333, 0.1667, 0.1082], ["Ga", 0.5, 0.5, 0.1082], ["Ga", 0.6667, 0.8333, 0.1082], ["Ga", 0.5, 0.0, 0.1082], ["Ga", 0.6667, 0.3333, 0.1082], ["Ga", 0.8333, 0.6667, 0.1082], ["Ga", 0.8333, 0.1667, 0.1082], ["N", 0.1667, 0.6667, 0.1215], ["N", 0.3333, 1.0, 0.1215], ["N", 0.1667, 0.1667, 0.1215], ["N", 0.3333, 0.5, 0.1215], ["N", 0.5, 0.8333, 0.1215], ["N", 0.5, 0.3333, 0.1215], ["N", 0.6667, 0.6667, 0.1215], ["N", 0.8333, 1.0, 0.1215], ["N", 0.6667, 0.1667, 0.1215], ["N", 0.8333, 0.5, 0.1215], ["N", 0.0, 0.8333, 0.1215], ["N", 1.0, 0.3333, 0.1215], ["Ga", 0.1667, 0.6667, 0.1623], ["Ga", 0.3333, 1.0, 0.1623], ["Ga", 0.1667, 0.1667, 0.1623], ["Ga", 0.3333, 0.5, 0.1623], ["Ga", 0.5, 0.8333, 0.1623], ["Ga", 0.5, 0.3333, 0.1623], ["Ga", 0.6667, 0.6667, 0.1623], ["Ga", 0.8333, 1.0, 0.1623], ["Ga", 0.6667, 0.1667, 0.1623], ["Ga", 0.8333, 0.5, 0.1623], ["Ga", 0.0, 0.8333, 0.1623], ["Ga", 1.0, 0.3333, 0.1623], ["N", 0.0, 0.5, 0.1757], ["N", 0.1667, 0.8333, 0.1757], ["N", 0.0, 0.0, 0.1757], ["N", 0.1667, 0.3333, 0.1757], ["N", 0.3333, 0.6667, 0.1757], ["N", 0.3333, 0.1667, 0.1757], ["N", 0.5, 0.5, 0.1757], ["N", 0.6667, 0.8333, 0.1757], ["N", 0.5, 0.0, 0.1757], ["N", 0.6667, 0.3333, 0.1757], ["N", 0.8333, 0.6667, 0.1757], ["N", 0.8333, 0.1667, 0.1757], ["Ga", 0.0, 0.5, 0.2164], ["Ga", 0.1667, 0.8333, 0.2164], ["Ga", 0.0, 0.0, 0.2164], ["Ga", 0.1667, 0.3333, 0.2164], ["Ga", 0.3333, 0.6667, 0.2164], ["Ga", 0.3333, 0.1667, 0.2164], ["Ga", 0.5, 0.5, 0.2164], ["Ga", 0.6667, 0.8333, 0.2164], ["Ga", 0.5, 0.0, 0.2164], ["Ga", 0.6667, 0.3333, 0.2164], ["Ga", 0.8333, 0.6667, 0.2164], ["Ga", 0.8333, 0.1667, 0.2164], ["N", 0.1667, 0.6667, 0.2298], ["N", 0.3333, 1.0, 0.2298], ["N", 0.1667, 0.1667, 0.2298], ["N", 0.3333, 0.5, 0.2298], ["N", 0.5, 0.8333, 0.2298], ["N", 0.5, 0.3333, 0.2298], ["N", 0.6667, 0.6667, 0.2298], ["N", 0.8333, 1.0, 0.2298], ["N", 0.6667, 0.1667, 0.2298], ["N", 0.8333, 0.5, 0.2298], ["N", 0.0, 0.8333, 0.2298], ["N", 1.0, 0.3333, 0.2298], ["H", 0.3333, 1.0, 0.251], ["H", 0.1667, 0.1667, 0.251], ["H", 0.3333, 0.5, 0.251], ["H", 0.5, 0.8333, 0.251], ["H", 0.6667, 0.6667, 0.251], ["H", 0.6667, 0.1667, 0.251], ["H", 0.8333, 0.5, 0.251], ["H", 0.0, 0.8333, 0.251], ["H", 1.0, 0.3333, 0.251], ["O", 0.7872, 0.9033, 0.6865], ["Y", 0.5185, 0.8489, 0.9398], ["Y", 0.5048, 0.1274, 0.8705], ["O", 0.497, 0.0051, 0.6253], ["Y", 0.9538, 0.6017, 0.9338], ["O", 0.7315, 0.3351, 0.8695], ["O", 0.3559, 0.6747, 0.9634], ["Y", 0.1695, 0.949, 0.8357], ["O", 0.3274, 0.6814, 0.6228], ["O", 0.1957, 0.8021, 0.726], ["O", 0.637, 0.5834, 0.8547], ["O", 0.5613, 0.5159, 0.7351], ["Al", 0.529, 0.1101, 0.7645], ["O", 0.4218, 0.1379, 0.9098], ["Y", 0.5172, 0.6564, 0.8804], ["O", 0.8784, 0.1339, 0.7947], ["O", 0.1539, 0.7833, 0.9206], ["Y", 0.7171, 0.4858, 0.7628], ["Y", 0.1257, 0.8771, 0.7624], ["O", 0.4645, 0.4964, 0.6217], ["O", 0.1842, 0.2341, 0.7365], ["O", 0.8225, 0.141, 0.962], ["Y", 0.2978, 0.2374, 0.7752], ["Y", 0.7842, 0.255, 0.817], ["O", 0.3168, 0.5406, 0.7391], ["O", 0.3243, 0.918, 0.8597], ["Y", 0.3031, 0.8309, 0.6484], ["Y", 0.6228, 0.9302, 0.7062], ["O", 0.025, 0.4957, 0.6233], ["O", 0.8725, 0.3506, 0.6703], ["O", 0.585, 0.0789, 0.7964], ["Y", 0.4919, 0.6206, 0.7659], ["O", 0.4314, 0.7922, 0.6827], ["O", 0.2638, 0.4851, 0.6767], ["O", 0.969, 0.4143, 0.7924], ["O", 0.8699, 0.1858, 0.6241], ["Y", 0.4454, 0.8659, 0.825], ["O", 0.4019, 0.248, 0.6853], ["O", 0.6767, 0.3439, 0.6262], ["O", 0.2327, 0.953, 0.6796], ["O", 0.1681, 0.8713, 0.6229], ["Al", 0.9547, 0.2851, 0.9459], ["O", 0.0221, 0.7247, 0.8465], ["O", 0.4401, 0.9702, 0.9611], ["O", 0.3476, 0.1866, 0.9624], ["O", 0.8263, 0.6633, 0.9081], ["O", 0.1143, 0.6751, 0.6759], ["Y", 0.0451, 0.1778, 0.8228], ["Y", 0.2212, 0.7136, 0.8824], ["O", 0.0283, 0.4341, 0.7254], ["Y", 0.1841, 0.0701, 0.6488], ["O", 0.2122, 0.8242, 0.8016], ["Y", 0.0477, 0.3253, 0.7613], ["Y", 0.6993, 0.9743, 0.7708], ["Y", 0.8323, 0.8366, 0.6457], ["O", 0.4374, 0.4678, 0.9056], ["O", 0.4048, 0.1894, 0.8384], ["Y", 0.0522, 0.3462, 0.6532], ["Y", 0.9177, 0.5654, 0.6518], ["O", 0.4709, 0.4834, 0.9622], ["Y", 0.5525, 0.4063, 0.8285], ["Al", 0.0844, 0.8063, 0.6976], ["O", 0.5054, 0.4368, 0.7871], ["Y", 0.8089, 0.3222, 0.715], ["O", 0.6632, 0.2743, 0.7532], ["Y", 0.9899, 0.0699, 0.7109], ["Y", 0.2174, 0.6205, 0.7103], ["O", 0.6698, 0.8206, 0.9627], ["Y", 0.3608, 0.4067, 0.7083], ["Y", 0.3146, 0.4979, 0.9379], ["O", 0.9944, 0.5251, 0.8892], ["O", 0.924, 0.7469, 0.6765], ["Y", 0.5095, 0.3441, 0.9351], ["O", 0.0, 0.9996, 0.6223], ["O", 0.8499, 0.13, 0.7325], ["O", 0.1267, 0.321, 0.9582], ["O", 0.537, 0.9891, 0.7418], ["O", 0.6802, 0.3666, 0.9589], ["O", 0.5797, 0.5682, 0.6762], ["Y", 0.8286, 0.5875, 0.8685], ["O", 0.7999, 0.5171, 0.7188], ["O", 0.7567, 0.4481, 0.8135], ["Y", 0.4629, 0.6499, 0.6511], ["O", 0.9864, 0.0225, 0.8553], ["O", 0.372, 0.6886, 0.8523], ["O", 0.1373, 0.048, 0.7971], ["O", 0.3738, 0.6908, 0.9091], ["Y", 0.8189, 0.0432, 0.8766], ["Y", 0.6894, 0.1686, 0.6452], ["O", 0.6604, 0.8028, 0.7399], ["O", 0.9083, 0.2482, 0.9088], ["O", 0.6484, 0.812, 0.6246], ["O", 0.6098, 0.1207, 0.6889], ["O", 0.9275, 0.6842, 0.7736], ["O", 0.3661, 0.0941, 0.7545], ["O", 0.0812, 0.1734, 0.6719], ["O", 0.3505, 0.2037, 0.6228], ["O", 0.1944, 0.3339, 0.7944], ["O", 0.929, 0.2637, 0.8518], ["Al", 0.8948, 0.3466, 0.8809], ["O", 0.984, 0.4533, 0.9592], ["Y", 0.4049, 0.0726, 0.7082], ["Y", 0.5194, 0.3768, 0.6481], ["Y", 0.8331, 0.8249, 0.9375], ["O", 0.0331, 0.9728, 0.9585], ["O", 0.8253, 0.6558, 0.623], ["O", 0.6895, 0.8611, 0.9033], ["Y", 0.0061, 0.615, 0.8064], ["Y", 0.2707, 0.9955, 0.9396], ["O", 0.0172, 0.8931, 0.7225], ["Y", 0.7427, 0.6825, 0.7093], ["O", 0.8671, 0.6823, 0.9637], ["O", 0.5466, 0.7958, 0.7946], ["O", 0.6346, 0.0294, 0.8537]]}, "definitions": "The barrier for holes is the channel's valence edge less the insulator's, and that for electrons is the insulator's conduction edge less the channel's. By our own rule, the glass's valence edge passes over one filled level for every 20 anions, which in oxides usually puts it 0.2 to 0.7 eV under the highest, and with nitrogen can put it further. Its conduction edge passes over up to as many empty levels that are spread over fewer than ten atoms.", "run_times": ["r²SCAN and HSE06 on the channel's crystal (4 atoms): 11 s on 16 vCPUs (Intel Xeon).", "melt, quench and vibrations of the glass with PET-MAD, 6 runs (100 atoms): 1,407 to 1,757 s each on 4 vCPUs (AMD EPYC).", "r²SCAN relaxation of the glass in the DFT code, 6 runs (100 atoms): 154 to 314 s each on 16 vCPUs (AMD EPYC).", "levels of the glass in the DFT code, once with HSE06 and twice with dielectric-dependent PBE0, 6 runs (100 atoms): 286 to 358 s each on 16 vCPUs (AMD EPYC, Intel Xeon).", "melt and quench of the insulator on the channel with PET-MAD, 10 runs (282 atoms): 1,292 to 1,798 s each on 16 vCPUs (AMD EPYC, Intel Xeon).", "r²SCAN relaxation of the stack in the DFT code, 10 runs (372 atoms): 326 to 646 s each on 16 vCPUs (AMD EPYC, Intel Xeon)."]}